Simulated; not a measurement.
{"formula": "Li6NBr3", "space_group": "P2_1/c", "property": "electric field gradients and quadrupole couplings", "method": {"name": "r²SCAN", "program": "dft", "known_error": "In our tests on 74 crystals, 83 quadrupole couplings of various elements lay typically 10% from the measured ones, and within 25% four times in five, though small ones can be far off."}, "notes": ["The gradients are for atoms at rest. Vzz is the tensor's principal value of largest size. A coupling is the size of eQVzz/h, for the isotope's tabulated quadrupole moment Q (Stone, IAEA, INDC(NDS)-0833, 2021). A site's number counts its element's sites in the structure's order.", "The remaining notes are on the crystal's structure and ground state.", "A real form can lie above another if it is made at high pressure or temperature. DFT can also misrank two forms, as r²SCAN puts rutile above anatase, and hcp Co above bcc.", "The gap in r²SCAN is typically 20 to 30% too narrow, by our tests."], "values": {"sites": {"Li1": {"Vzz_1e21_V_per_m2": -0.43, "asymmetry": 0.15, "isotope": "7Li", "quadrupole_coupling_size_MHz": 0.418, "highest_NQR_line_MHz": 0.21}, "Li2": {"Vzz_1e21_V_per_m2": -0.46, "asymmetry": 0.11, "isotope": "7Li", "quadrupole_coupling_size_MHz": 0.441, "highest_NQR_line_MHz": 0.221}, "Li3": {"Vzz_1e21_V_per_m2": -0.42, "asymmetry": 0.17, "isotope": "7Li", "quadrupole_coupling_size_MHz": 0.404, "highest_NQR_line_MHz": 0.203}, "N": {"Vzz_1e21_V_per_m2": -0.86, "asymmetry": 0.7, "isotope": "14N", "quadrupole_coupling_size_MHz": 0.424, "highest_NQR_line_MHz": 0.392}, "Br1": {"Vzz_1e21_V_per_m2": -2.35, "asymmetry": 0.59, "Vzz_axis": "at 70° to its shortest bond (to Li)", "isotope": "79Br", "quadrupole_coupling_size_MHz": 17.5, "highest_NQR_line_MHz": 9.26}, "Br2": {"Vzz_1e21_V_per_m2": 2.26, "asymmetry": 0.6, "Vzz_axis": "at 30° to its shortest bond (to Li)", "isotope": "79Br", "quadrupole_coupling_size_MHz": 16.9, "highest_NQR_line_MHz": 8.92}}}, "structure": {"cell": {"a": 6.197, "b": 6.34, "c": 10.933, "beta": 124.35}, "sites": [["Li", "4e", 0.0793, 0.2359, 0.9207], ["Li", "4e", 0.2308, 0.6611, 0.4727], ["Li", "4e", 0.2909, 0.0768, 0.1953], ["N", "2a", 0, 0, 0], ["Br", "2d", 0.5, 0, 0.5], ["Br", "4e", 0.256, 0.0192, 0.7607]], "relaxed_in": "r²SCAN", "starting_structure": "a calculated one from the Materials Project"}, "ground_state": {"method": "r²SCAN", "program": "dft", "energy_above_hull_meV_per_atom": 17, "magnetic_order": "none"}, "notes_on_the_results": {"notes": ["By Löwdin's projections, Br1's p orbital along the axis of Vzz holds 1.91 electrons, and the two across it 1.90 each on average; Br2's p orbital along the axis of Vzz holds 1.89 electrons, and the two across it 1.90 each on average. These counts move charge from anions to cations, so they compare only between sites with like neighbours, and to about 0.03 electron. In our tests an imbalance of under 0.2 electron followed the gradient poorly.", "The remaining notes are on the crystal's structure and ground state.", "Another structure of this formula, one from the Materials Project in space group Ibca, lies 9 meV per atom below the crystal."]}, "run_times": {"this_property": ["r²SCAN single point with electric field gradients (20 atoms, 96 k-points): 7 s on 16 vCPUs (AMD EPYC).", "r²SCAN single point (20 atoms, 96 k-points): 9 s on 16 vCPUs (AMD EPYC).", "Together these used 4.3 vCPU-minutes."]}}